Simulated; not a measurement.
{"formula": "Am2Ge", "space_group": "P-62m", "property": "plasma frequency and Fermi velocity", "method": {"name": "r²SCAN", "program": "The DFT code and BoltzTraP2 26.3.1", "known_error": "In our tests on 28 metals, its plasma frequencies missed the measured ones by 13% in the median and were mostly too high, most of all in the magnets Fe and FeSn, at 1.7 and 2.6 times the measured."}, "notes": ["BoltzTraP2 interpolated the bands from 495 irreducible k-points. The sums over the Fermi surface are at 300 K, without spin–orbit coupling. The plasma frequency is Drude's, unscreened. All electrons are taken to have one mean free path λ, which isn't calculated. Correlations that make electrons heavier are left out.", "In reality an actinide's 5f bands are much changed by spin–orbit coupling and by correlation, which are left out, so these figures are only a rough guide wherever those bands reach the Fermi level.", "These are the figures of the magnetic order that is given, and can change much with that order.", "The remaining notes are on the crystal's structure and ground state.", "Nearly all the compounds of Am from which the hull is built are copies of like elements' compounds, so a missing competing phase is likelier than usual.", "A partly filled 5f shell has several states in r²SCAN, and a calculation can end in one that is up to 0.1 eV per atom above the lowest, with another gap and another ranking of the magnetic orders. In our tests, r²SCAN's volumes for metals with moments on americium ran from 4 to 15% too large. In our tests against measurement, r²SCAN bound trivalent americium too weakly, by about 0.8 eV for each Am atom, and tetravalent by 0.4. So it can make americium divalent where it really isn't.", "The ground state's moments on americium are the spins alone, without the orbital moments that spin–orbit coupling brings. In trivalent americium, the usual kind, the orbital moment cancels the spin, so americium may really have no moment.", "DFT can miss strong correlation in the 5f bands of americium, so the real states at the Fermi level may be quite different.", "r²SCAN can give a metal moments that are too large, or that the real one lacks, and can choose the wrong order."], "caution": "The crystal's structure or ground state is in some doubt; see the notes after the results.", "structure": {"cell": {"a": 7.93, "c": 4.508}, "sites": [["Am", "3f", 0.4083, 0, 0], ["Am", "3g", 0.7398, 0, 0.5], ["Ge", "1a", 0, 0, 0], ["Ge", "2d", "1/3", "2/3", 0.5]], "relaxed_in": "r²SCAN", "starting_structure": "a guess, made by putting other elements into another crystal's structure, with its cell estimated from like compounds, by learned potentials and a fit to DFT's volumes"}, "values": {"plasma_frequency_eV": 1.03, "rms_fermi_velocity_1e5_m_per_s": 1.28, "resistivity_times_mean_free_path_1e-16_ohm_m2": 73.6, "lowest_plasma_frequency_eV": 0.88, "highest_plasma_frequency_eV": 1.28, "resistivity_times_mean_free_path_along_best_axis_1e-16_ohm_m2": 58.5, "resistivity_times_mean_free_path_along_worst_axis_1e-16_ohm_m2": 84.4, "spin_polarisation_of_current_percent": 38}, "ground_state": {"method": "r²SCAN", "program": "dft", "energy_above_hull_meV_per_atom": 12, "magnetic_order": "ferromagnetic"}, "notes_on_the_results": {"notes": ["The plasma frequency is 0.88 eV in the ab plane and 1.28 along c, with a root mean square of 1.03.", "The resistivity times λ is 84.4 × 10⁻¹⁶ Ω m² in the ab plane and 58.5 along c, with a harmonic mean of 73.6.", "The mean plasma frequency is 0.86 eV for the majority spin and 0.57 eV for the minority spin, which add in squares. In these sums the two spins have 0.67 and 0.01 states per eV and atom, with root-mean-square velocities of 1.07 and 6.02 × 10⁵ m/s. With one relaxation time, the current's spin polarisation is 38%, in favour of the majority spin.", "The remaining notes are on the crystal's structure and ground state.", "The crystal lies 12 meV per atom above another structure of this formula, one built by analogy with a form of Eu₂Ge, in space group Pnma.", "Spin–orbit coupling takes the ground state's density of states at the Fermi level from 0.81 to 1.06 per eV per atom. So large a change may come from a sharp peak, and is then unreliable."]}, "run_times": {"this_property": ["r²SCAN single point with band energies, 8 runs (9 atoms, 539 k-points, spin-polarised): from 91 s (bands at 96 k-points) to 12 min (bands at 320 k-points) on 16 vCPUs (Intel Xeon), summing to 33 min.", "BoltzTraP2, band interpolation and Boltzmann transport, 4 runs (9 atoms, 20 bands): from 7 s (42 irreducible k-points) to 8 s (96 irreducible k-points) on 4 vCPUs (AMD EPYC), summing to 29 s.", "Together these used 8.9 vCPU-hours."]}}